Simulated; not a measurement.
{"title": "First ligand exchange, on hydroxylated monoclinic HfO₂(-111), with 2.3 terminal OH and 2.3 bridging OH per nm²: SiBr₄ binds at O–H and loses Br as HBr", "sort": "first ligand exchange", "process": "Steps of this sort occur in a precursor's half-cycle of atomic layer deposition. These molecules and this surface are one of many combinations that were calculated for comparison, and need not be a working process.", "equation": "O–H* + SiBr₄ → O–SiBr₃* + HBr", "notation": "A star marks what is bound to the surface.", "surface": "hydroxylated monoclinic HfO₂(-111), with 2.3 terminal OH and 2.3 bridging OH per nm²", "molecules": ["SiBr₄, silicon tetrabromide", "HBr, hydrogen bromide"], "series": [{"series": "on several surfaces: SiBr₄ binds at X–H and loses Br as HBr", "what_changes": "the surface", "here": "hydroxylated monoclinic HfO₂(-111), with 2.3 terminal OH and 2.3 bridging OH per nm²"}, {"series": "on hydroxylated monoclinic HfO₂(-111), with 2.3 terminal OH and 2.3 bridging OH per nm²: MBr₄ binds at O–H and loses Br as HBr", "what_changes": "the central atom M", "here": "Si"}, {"series": "on hydroxylated monoclinic HfO₂(-111), with 2.3 terminal OH and 2.3 bridging OH per nm²: SiL₄ binds at O–H and loses L as HL", "what_changes": "the ligand L", "here": "Br"}], "method": {"slab": "The slab was cut from the bulk crystal, with 3 trilayers, of which the lowest is held. Water was split on it, at places that were sought with the learned potential PET-MAD and ranked in r²SCAN+rVV10. Its back has the same ending, which is held too. The cell has r²SCAN+rVV10's own lattice constants. A terminal OH can lean over to bridge two Hf at almost no change of energy, so an adsorbate can move it. On the like face of ZrO₂ every OH is bridging. For this record DFT relaxed all but the 45 held atoms of the slab's 126 (Hf₃₆H₁₂O₇₈), in a periodic cell of 11.87 by 12.09 Å at 114° (1.31 nm²) that is 27.5 Å high. Any DFT that went into making the slab beforehand, as for its lattice constants, was done in our DFT code, another plane-wave PAW code.", "dft": "Plane-wave PAW DFT in VASP 6.6.1, with a cutoff of 500 eV, the Γ point alone, Gaussian smearing of 0.01 eV and a dipole correction. Each gas is one molecule in a box, at the same cutoff. The PAW datasets are VASP's Br_GW, H_GW, Hf_sv_GW, O_GW_new and Si, whose projectors are applied in real space on slabs. Structures were converged on r²SCAN+rVV10's own forces, to 0.03 eV/Å unless a doubt says otherwise, by our optimiser, in which a learned potential only chooses the next point. Each energy is then a single point from a fresh start, with its total moment held at a whole number. Where a closed shell on a slab had orbitals that polarise easily, or a narrow gap, a start with opposed moments was tried too, and a triplet if that won, if the gap was narrow or, in r²SCAN+rVV10, if one atom had filled and empty levels close together. A molecule with a small gap was tried at other total moments. Other methods began from r²SCAN+rVV10's moments, and on a slab kept an open shell's total. The lowest state is given, and that search can miss a lower one. The values in HSE06-D3(BJ), rev-vdW-DF2 and RPBE are such single points on r²SCAN+rVV10's structures, and not those methods' own minima or saddles. RPBE has no dispersion term, so can put a state that dispersion binds, as it does a large adsorbed molecule, far too high. Short launches in RPBE start each run, seed its spins, and print the charges of r²SCAN+rVV10's orbitals, which they then hold still. Their energies and forces, of which VASP can warn, aren't used.", "search": "Paths were searched with the potential PET-MAD (PET-MAD-S 1.6, learned from r²SCAN without spin), with D3(BJ) added. From 16 choices of reacting atoms it relaxed 224 poses with the bonds half made, tried to climb from 35 of them to saddles, and drove the bonds from 20 other starts, and found 5 paths, repeats included. The choices were of these sorts: at an OH bonded to one Hf, with that group's own hydrogen; at an OH bonded to two Hf, with that group's own hydrogen; at an OH bonded to two Hf, with the proton of a neighbour, an OH bonded to one Hf; at an OH bonded to one Hf, with the proton of a neighbour, an OH bonded to two Hf; at an O atom bonded to three Hf, with the proton of a neighbour, an OH bonded to two Hf; at an O atom bonded to three Hf, with the proton of a neighbour, an OH bonded to one Hf. A second learned potential made 166 further searches for saddles and relaxed 200 poses of the adsorbed gas. 5 of the lowest paths were then tried in DFT. The record gives one that runs downhill from the gas if there is one, and otherwise the lowest, preferring those without side reactions. Each saddle has a negative curvature in DFT, and was followed down on both sides. A lower path, or another reaction altogether, may exist. Any barrier between the gas and the path's start wasn't searched for in DFT.", "zero_point_terms": "They are harmonic, from the vibrations of 9 atoms at and around the reacting bonds, with all the others held. Each is for r²SCAN+rVV10's own states, and needn't suit a method whose value is between others. DFT's are from central differences of 0.03 Å, which soften the turning of an X–H, so that a free H₂'s or HF's reads up to about 200i cm⁻¹. "}, "known_errors": ["This sort of step missed our check against measurements. Against 4 measured apparent activation energies, of silanes with silica's OH and of water with Al–CH₃, with zero-point terms added, r²SCAN+rVV10 was off by 0.27 eV on average (31% of their mean size), and too low in 2. On the same structures the error was 0.26 eV (30%) in HSE06-D3(BJ), 0.28 eV (33%) in rev-vdW-DF2, 0.48 eV (56%) in RPBE. Of 5 differences over 0.3 eV between those cases, r²SCAN+rVV10 had the right sign in 3, and was off by 0.45 eV (55%) on average. One reference was measured in supercritical CO₂, and one is our slope through two measured rates. No barrier of a metal precursor, or on a nitride, was checked. As a rough test of energies, one molecule's ligand exchanges in r²SCAN+rVV10 released this share of a whole cycle's measured heat, which includes the film's condensation: 72% for Al₂O₃. These checks, and any counts of repeated searches, are from calculations in our DFT code, another code. On our DFT code's structures for 81 cases, VASP's barriers and energies differed from that code's by a mean 0.016 eV in r²SCAN+rVV10 (1.4% of their mean size), by 0.009 eV or less in HSE06-D3(BJ) and RPBE (under 1%), and by 0.031 eV in rev-vdW-DF2 (3%). In the 38 quickest of 64 cases that were repeated whole, r²SCAN+rVV10's values differed by a median 0.013 eV (1%). But three of those searches ended with another path or site, and had values up to fourfold, or 1.5 eV, apart.", "In 97 random steps of this kind, searched with one potential, a second search with twice the tries found a path more than 0.1 eV lower, or one with no barrier, in 16, where barriers averaged 0.9 eV. Three slower ones hadn't ended, and neither search can find a mechanism that wasn't among its routes.", "In our DFT code, a finer k-mesh moved barriers and reaction energies by under 0.01 eV on average (under 1%), and by 0.17 eV at most.", "Energies are electronic ones, extrapolated to no smearing, with no zero-point, thermal or entropy terms and no spin–orbit coupling. They hold for this slab and coverage, and the slab's size wasn't varied for this case."], "doubts": ["Some of these results are doubtful; see the notes after them."], "reacting_bonds": {"site_and_mechanism": "at an OH bonded to two Hf, with that group's own hydrogen", "bonds_to_form": ["H118–Br128", "Si127–O115"], "bonds_to_break": ["O115–H118", "Si127–Br128"]}, "outcome": "One saddle was found on the path.", "values": [{"quantity": "barrier", "definition": "The energy of the saddle less that of the adsorbed complex. The path itself starts 1.14 eV above the latter, and no barrier between those two was calculated.", "eV": null, "withheld_because": ["The adsorbed complex already has Si on two O atoms, at another site than this saddle, and on a learned potential it reaches the products without rising above them."]}, {"quantity": "saddle's energy from the gas", "definition": "The energy of the saddle less that of the reactants apart. It's negative where the saddle lies below the gas's level.", "eV": null, "withheld_because": ["The adsorbed complex already has Si on two O atoms, at another site than this saddle, and on a learned potential it reaches the products without rising above them."]}, {"quantity": "reverse barrier", "definition": "The energy of the saddle less that of the path's end.", "eV": null, "withheld_because": ["The adsorbed complex already has Si on two O atoms, at another site than this saddle, and on a learned potential it reaches the products without rising above them."]}, {"quantity": "largest rise", "definition": "Each method's own largest rise from one state to a later one, between the reactants and the products, among the states that it calculated. In r²SCAN+rVV10 it's from the adsorbed complex to the saddle.", "eV": null, "withheld_because": ["The adsorbed complex already has Si on two O atoms, at another site than this saddle, and on a learned potential it reaches the products without rising above them."]}, {"quantity": "adsorption energy", "definition": "The energy of the adsorbed complex less that of the reactants apart. It's negative where the gas binds, before it reacts. Places near the reacting sites were searched, and DFT also began from the lowest pose of a separate search over the whole face.", "eV": {"r²SCAN+rVV10": -1.69, "HSE06-D3(BJ)": -2.05, "rev-vdW-DF2": -1.35, "RPBE": 0.75}, "agreement": "The slab's 3 methods with dispersion agree on the sign, and span 0.70 eV, or 41% of r²SCAN+rVV10's value. RPBE, without dispersion, has the opposite sign to r²SCAN+rVV10.", "zero_point_term_to_add_eV": {"r²SCAN+rVV10": 0.03}}, {"quantity": "reaction energy", "definition": "The energy of the products apart less that of the reactants apart. It's negative where the step releases energy. The surface after was relaxed from this path's end, and may not be in its lowest form.", "eV": {"r²SCAN+rVV10": -0.96, "HSE06-D3(BJ)": -1.1, "rev-vdW-DF2": -0.8, "RPBE": 0.22}, "agreement": "The slab's 3 methods with dispersion agree on the sign, and span 0.30 eV, or 31% of r²SCAN+rVV10's value. RPBE, without dispersion, has the opposite sign to r²SCAN+rVV10.", "zero_point_term_to_add_eV": {"r²SCAN+rVV10": -0.13}}, {"quantity": "reaction energy to the lowest product found", "definition": "The same equation's energy, to the lowest product of a separate search over sites and conformers, which a learned potential proposed and DFT relaxed. No path to that product was calculated. This case's series take this value. Its route or site, before it relaxed: at an O atom bonded to three Hf, with the proton of a neighbour, an OH bonded to one Hf. In it O109 is bonded to Si127, Hf107, Hf97 and Hf100; O121 is bonded to Si127 and Hf97; Si127 is bonded to O121, O109, Br130, Br131 and Br129.", "eV": {"r²SCAN+rVV10": -1.33, "HSE06-D3(BJ)": -1.64, "rev-vdW-DF2": -1.11, "RPBE": 0.08}, "agreement": "The slab's 3 methods with dispersion agree on the sign, and span 0.53 eV, or 40% of r²SCAN+rVV10's value. RPBE, without dispersion, has the opposite sign to r²SCAN+rVV10."}, {"quantity": "reaction energy before anything leaves", "definition": "The energy of the path's end less that of the reactants apart.", "eV": {"r²SCAN+rVV10": -0.94, "HSE06-D3(BJ)": -1.13, "rev-vdW-DF2": -0.71, "RPBE": 1.2}, "agreement": "The slab's 3 methods with dispersion agree on the sign, and span 0.42 eV, or 45% of r²SCAN+rVV10's value. RPBE, without dispersion, has the opposite sign to r²SCAN+rVV10.", "zero_point_term_to_add_eV": {"r²SCAN+rVV10": -0.07}}, {"quantity": "desorption energy of what leaves", "definition": "The energy of the products apart less that of the path's end. It includes the surface's relaxation afterwards, and no barrier to it was searched for.", "eV": {"r²SCAN+rVV10": -0.02, "HSE06-D3(BJ)": 0.02, "rev-vdW-DF2": -0.08, "RPBE": -0.98}, "agreement": "The slab's 3 methods with dispersion lie on both sides of zero, and span 0.10 eV.", "zero_point_term_to_add_eV": {"r²SCAN+rVV10": -0.05}}], "notes": ["No rate is given, since the barrier or the vibrations that were calculated don't support one.", "HSE06-D3(BJ)'s exact exchange is on VASP's coarser grid (PRECFOCK = Fast). "], "states": {"about": "All of these are r²SCAN+rVV10's, unless a key names another method. An atom's number is its place in the cell, and a bonded neighbour is any atom within about 1.3 times the sum of the covalent radii, which at a saddle can be a mere contact. Energies count from the surface before the step, with any arriving gas far away. An imaginary wavenumber is from DFT's curvature along a direction that the optimiser's model gave, so its size is roughly a lower limit. Stiff vibrations are the harmonic ones above 1300 cm⁻¹, of the atoms around the reacting bonds alone. A slab's gap and edges are those of the whole thin slab at its k-points, surface states and underside included, so they aren't the material's own. Where a molecule has no bound empty level, its LUMO is a state of its box. The dipole is the whole cell's, and is positive where its positive end is on top. Bader's charges are from VASP's smooth valence density, in basins that critic2 found, and in tests lay up to 0.23 e from those of our DFT code (about 6% of Si's, and 10% of H's). ", "in_order": [{"state": "the surface before the step", "is": "a minimum", "lengths_Å": {"O115–H118": 1.0}, "stiff_vibrations_per_cm": [3112], "bonded_neighbours_Å": {"O115": "H118 1.00, Hf108 2.12, Hf92 2.16", "H118": "O115 1.00"}, "bader_charges_e": {"O115": -1.34, "H118": 0.68}, "gap_eV": {"r²SCAN+rVV10": 4.84, "HSE06-D3(BJ)": 5.93}, "band_edges_from_the_vacuum_eV": {"r²SCAN+rVV10": {"highest_filled": -7.02, "lowest_empty": -2.18}, "HSE06-D3(BJ)": {"highest_filled": -7.75, "lowest_empty": -1.82}}, "dipole_e_Å": 0.01}, {"state": "the arriving gas", "is": "a molecule of SiBr₄", "lengths_Å": {"Si127–Br128": 2.19}, "bonded_neighbours_Å": {"Si127": "Br131 2.19, Br129 2.19, Br130 2.19, Br128 2.19", "Br128": "Si127 2.19"}, "bader_charges_e": {"Si127": 2.59}, "homo_lumo_gap_eV": {"r²SCAN+rVV10": 5.37, "HSE06-D3(BJ)": 6.1}}, {"state": "the adsorbed complex", "is": "a minimum off the path, the lowest that was found with the gas whole, which may lie at another site", "energy_eV": -1.69, "lengths_Å": {"Si127–Br128": 2.3, "Si127–O121": 1.71, "Si127–O109": 1.75}, "stiff_vibrations_per_cm": [3748], "bonded_neighbours_Å": {"O109": "Si127 1.75, Hf107 2.20, Hf97 2.28, Hf100 2.58", "O121": "H124 0.97, Si127 1.71, Hf97 2.35", "Si127": "O121 1.71, O109 1.75, Br128 2.30, Br130 2.38, Br129 2.47, Br131 2.62", "Br128": "Si127 2.30"}, "bader_charges_e": {"O109": -1.49, "O121": -1.46, "Si127": 2.74, "Br128": -0.66, "sum over the atoms from the gas": 0.17}, "gap_eV": {"r²SCAN+rVV10": 3.86, "HSE06-D3(BJ)": 4.67}, "dipole_e_Å": -0.38, "other_bonds_since_the_reactants": "Hf93–Br131, Hf97–Br131, Hf100–Br130, Hf107–Br129, O109–Si127 and O121–Si127 formed"}, {"state": "the path's start", "is": "a minimum", "energy_eV": -0.55, "lengths_Å": {"H118–Br128": 2.51, "Si127–O115": 1.87, "O115–H118": 1.0, "Si127–Br128": 2.28}, "other_bonds_since_the_reactants": "Hf107–O121 and Hf108–Br131 formed"}, {"state": "the saddle", "is": "a saddle", "energy_eV": -0.3, "lengths_Å": {"H118–Br128": 2.06, "Si127–O115": 1.74, "O115–H118": 1.0, "Si127–Br128": 2.6}, "angles_deg": {"O115–H118–Br128": 130, "Si127–Br128–H118": 53, "H118–O115–Si127": 98, "Br128–Si127–O115": 78}, "stiff_vibrations_per_cm": [3018], "bonded_neighbours_Å": {"O115": "H118 1.00, Si127 1.74, Hf92 2.32, Hf108 2.46", "H118": "O115 1.00", "Si127": "O115 1.74, Br130 2.22, Br131 2.25, Br129 2.34, Br128 2.60", "Br128": "Si127 2.60"}, "bader_charges_e": {"O115": -1.5, "H118": 0.66, "Si127": 2.6, "Br128": -0.6}, "gap_eV": {"r²SCAN+rVV10": 3.74, "HSE06-D3(BJ)": 4.53}, "dipole_e_Å": -0.13, "other_bonds_since_the_reactants": "Hf102–Br129, Hf107–O121 and Hf108–Br131 formed"}, {"state": "the path's end", "is": "a minimum", "energy_eV": -0.94, "lengths_Å": {"H118–Br128": 1.48, "Si127–O115": 1.62, "O115–H118": 1.59, "Si127–Br128": 3.72}, "stiff_vibrations_per_cm": [1968], "bonded_neighbours_Å": {"O115": "Si127 1.62, Hf92 2.36, Hf108 2.36", "H118": "Br128 1.48", "Si127": "O115 1.62, Br130 2.19, Br129 2.22, Br131 2.24", "Br128": "H118 1.48, Hf97 2.95"}, "bader_charges_e": {"O115": -1.49, "H118": 0.29, "Si127": 2.76, "Br128": -0.3}, "gap_eV": {"r²SCAN+rVV10": 4.31, "HSE06-D3(BJ)": 5.26}, "dipole_e_Å": 0.19, "other_bonds_since_the_reactants": "Hf97–Br128, Hf102–Br129, Hf107–O121 and Hf108–Br131 formed"}, {"state": "the surface after the step", "is": "a minimum", "lengths_Å": {"Si127–O115": 1.59}, "bonded_neighbours_Å": {"O115": "Si127 1.59, Hf92 2.20, Hf108 2.27", "Si127": "O115 1.59, Br130 2.18, Br129 2.22, Br131 2.24"}, "bader_charges_e": {"O115": -1.51, "Si127": 2.78}, "gap_eV": {"r²SCAN+rVV10": 4.61, "HSE06-D3(BJ)": 5.57}, "band_edges_from_the_vacuum_eV": {"r²SCAN+rVV10": {"highest_filled": -6.78, "lowest_empty": -2.17}, "HSE06-D3(BJ)": {"highest_filled": -7.51, "lowest_empty": -1.94}}, "dipole_e_Å": 0.16, "other_bonds_since_the_reactants": "Hf107–O121 and Hf108–Br131 formed"}, {"state": "the leaving gas", "is": "a molecule of HBr", "lengths_Å": {"H118–Br128": 1.42}, "stiff_vibrations_per_cm": [2647], "bonded_neighbours_Å": {"H118": "Br128 1.42", "Br128": "H118 1.42"}, "bader_charges_e": {"H118": 0.13, "Br128": -0.13}, "homo_lumo_gap_eV": {"r²SCAN+rVV10": 6.78, "HSE06-D3(BJ)": 7.31}}]}, "structures": {"about": "Positions in Å of the reacting groups and the atoms that hold them, with the vacuum along +z. The slab is periodic in its plane, so two bonded atoms may be printed a cell apart. The minima and saddles are r²SCAN+rVV10's.", "the path's start": "Hf92 7.79 5.31 14.45; Hf97 8.38 9.39 14.76; Hf102 4.50 3.24 14.78; Hf108 4.90 7.17 15.08; O115 6.84 6.38 16.22; H118 7.08 7.33 16.01; Si127 6.93 6.34 18.09; Br128 8.68 7.79 17.88; Br129 7.20 4.13 18.05; Br130 6.84 6.53 20.38; Br131 4.75 7.22 17.93", "the saddle": "Hf92 7.81 5.28 14.39; Hf97 8.35 9.38 14.81; Hf102 4.50 3.25 14.82; Hf108 4.91 7.21 15.02; O115 6.77 6.18 16.26; H118 7.31 7.03 16.28; Si127 6.48 6.02 17.96; Br128 8.11 8.04 17.89; Br129 5.40 3.96 17.82; Br130 7.56 5.40 19.80; Br131 4.66 7.34 18.14", "the path's end": "Hf92 7.78 5.31 14.46; Hf97 8.37 9.37 14.83; Hf102 4.49 3.24 14.79; Hf108 4.95 7.20 15.05; O115 6.55 6.05 16.33; H118 7.56 7.07 17.01; Si127 5.90 5.44 17.68; Br128 8.44 8.15 17.51; Br129 4.89 3.46 17.76; Br130 7.37 5.25 19.30; Br131 4.38 7.01 18.18"}, "notes_on_the_results": {"doubts": ["The path's start lies 1.14 eV above the adsorbed complex. No path up to it was converged, so a higher saddle may lie there. Or a much easier way may start from that complex.", "By the surface after the step, Hf107–O121 formed too. The equation doesn't show that, and the energies include it.", "Another proposed path, which might be lower, came to nothing in DFT. It reacted in another way first."]}, "run_times": ["search for the step's paths with the learned potential PET-MAD and D3(BJ) (131 atoms): 12,083 s on 16 vCPUs (AMD EPYC).", "first guesses at the step's saddles with the learned potential PET-MAD and D3(BJ) (131 atoms): 595 s on 16 vCPUs (AMD EPYC).", "searches for saddles and their ends with a learned potential, and not DFT, 3 runs (131 atoms): 24 to 425 s each on one shared H100.", "turning groups about their bonds, with no energies: 2 s on 4 vCPUs (AMD EPYC).", "relaxations with a learned potential, and not DFT, 2 runs (129 to 131 atoms): 18 to 21 s each on one shared H100.", "checks of the proposed structures with the learned potential PET-MAD and D3(BJ), 2 runs (131 atoms): 37 to 300 s each on 8 vCPUs (AMD EPYC, Intel Xeon).", "r²SCAN+rVV10 relaxation in VASP, with the learned potential PET-MAD choosing the steps (126 atoms): 1,140 s on 16 vCPUs (Intel Xeon).", "r²SCAN+rVV10 single point in VASP, after a rough start in RPBE, 14 runs (126 to 131 atoms): 474 to 1,366 s each on 32 vCPUs (AMD EPYC, Intel Xeon).", "r²SCAN+rVV10 relaxation of a molecule in VASP, with the learned potential PET-MAD choosing the steps, 2 runs (2 to 5 atoms): 84 to 208 s each on 8 vCPUs (AMD EPYC).", "r²SCAN+rVV10 single point of a molecule in VASP, after a rough start in RPBE, 2 runs (2 to 5 atoms): 104 to 123 s each on 8 vCPUs (AMD EPYC, Intel Xeon).", "r²SCAN+rVV10 search for saddles and their ends in VASP, with the learned potential PET-MAD choosing the steps, 2 runs (131 atoms): 5,418 to 37,719 s each on 32 vCPUs (AMD EPYC).", "r²SCAN+rVV10 relaxation in VASP, with the learned potential PET-MAD choosing the steps, 10 runs (129 to 131 atoms): 593 to 1,319 s each on 32 vCPUs (AMD EPYC, Intel Xeon).", "search for the lowest product with the learned potential PET-MAD and D3(BJ) (131 atoms): 408 s on 16 vCPUs (AMD EPYC).", "relaxations with the learned potential PET-MAD and D3(BJ) (129 atoms): 91 s on 16 vCPUs (AMD EPYC).", "rev-vdW-DF2 single point in VASP, after a rough start in RPBE, 6 runs (126 to 131 atoms): 372 to 967 s each on 16 vCPUs (AMD EPYC, Intel Xeon).", "RPBE single point in VASP, after a rough start in RPBE, 6 runs (126 to 131 atoms): 327 to 786 s each on 16 vCPUs (AMD EPYC, Intel Xeon).", "HSE06-D3(BJ) single point in VASP, after a rough start in RPBE, 6 runs (126 to 131 atoms): 1,432 to 4,294 s each on 32 vCPUs (AMD EPYC, Intel Xeon).", "rev-vdW-DF2 single point of a molecule in VASP, after a rough start in RPBE, 2 runs (2 to 5 atoms): 37 to 58 s each on 8 vCPUs (AMD EPYC).", "RPBE single point of a molecule in VASP, after a rough start in RPBE, 2 runs (2 to 5 atoms): 21 to 41 s each on 8 vCPUs (AMD EPYC, Intel Xeon).", "HSE06-D3(BJ) single point of a molecule in VASP, after a rough start in RPBE, 2 runs (2 to 5 atoms): 30 to 55 s each on 8 vCPUs (AMD EPYC, Intel Xeon).", "r²SCAN+rVV10 force constants by finite differences in VASP, 5 runs (126 to 131 atoms): 4,736 to 8,573 s each on 32 vCPUs (AMD EPYC, Intel Xeon).", "r²SCAN+rVV10 force constants by finite differences in VASP, 2 runs (2 to 5 atoms): 307 to 1,560 s each on 8 vCPUs (AMD EPYC)."]}